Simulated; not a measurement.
{"formula": "Ba3(BO3)P", "space_group": "P6_3/mmc", "property": "point defect", "of": {"defect": "La on Ba's site", "site": ["Ba", "2b", 0, 0, 0.25]}, "method": {"name": "HSE06 supercell at one k-point, with the atoms held where r²SCAN left them after a search in PBEsol, and corrected for its size", "program": "VASP 6.6.1, with our DFT code for the band gap and the permittivities, and pydefect 0.10.1 for the correction", "known_error": "Twenty donors' levels were 0.13 eV from measured ones on average, but the eight deeper than 0.1 eV were 0.3 off and the worst 1.2."}, "notes": ["Charges from +1 to −1 were calculated, in a supercell of 48 atoms whose images lie 9.6 Å apart. There, at one mean-value k-point, away from Γ, VASP relaxed eleven defect structures with PBEsol, and then, with r²SCAN, the best at each charge that the defect held. A relaxation stops, often at its first step in the second functional, once it is predicted to gain under 4 meV more in the first or 8 meV in the second, and that gain is counted. One that runs out of steps may have up to 50 meV left. The size correction (after Kumagai and Oba) uses a static permittivity of 14.5 to 15.4 by axis. Of two sites it is on the one that is lowest at a charge of +1, by 0.60 eV in PBEsol. Its other charges were started only there, and on another site its levels may differ.", "Only the nearest neighbours are listed, so longer bonds may be left out.", "The remaining notes are on the crystal's structure and ground state.", "The gap in r²SCAN is typically 20 to 30% too narrow, by our tests."], "caution": "Some of these results are doubtful; see the notes after them.", "structure": {"cell": {"a": 5.515, "c": 13.615}, "sites": [["Ba", "2b", 0, 0, 0.25], ["Ba", "4f", "1/3", "2/3", 0.5989], ["B", "2c", "1/3", "2/3", 0.25], ["P", "2a", 0, 0, 0], ["O", "6h", 0.4785, 0.957, 0.25]], "relaxed_in": "r²SCAN", "starting_structure": "a measured one from the Crystallography Open Database"}, "values": {"host_band_gap_eV": 2.27, "stable_charges": [1, 0], "transition_levels": [{"charges": "+1/0", "above_valence_band_eV": null, "below_conduction_band_eV": null}]}, "ground_state": {"method": "r²SCAN", "program": "our DFT code", "energy_above_hull_meV_per_atom": 0, "magnetic_order": "none"}, "notes_on_the_results": {"notes": ["VASP then ran HSE06 on two of the defect's structures and on the perfect cell, with the atoms held. Those are the states that were stable in r²SCAN or might become so, with any other spin that lay lowest in PBEsol but that neither of the two could hold, and the hybrid hasn't tested any other charge. The valence-band top is the perfect cell's highest level, moved by r²SCAN's step from its k-point to the true top, and the gap of 2.3 eV is HSE06's by our DFT code.", "A carrier is widely spread in the hybrid. In so small a cell its exchange with itself and the size correction then make its level too deep, so that isn't settled.", "As the Fermi level rises through the gap, the defect's charge goes from +1 to 0. (+1/0) isn't settled, and came out 2.20 eV above the valence-band top and 0.07 eV below the conduction-band bottom. No negative state was found to be stable in the gap.", "Counting from the valence-band top, the study from r²SCAN's energies, in the same gap, has (+1/0) shallow, about 0.057 eV from the conduction-band bottom by a hydrogen-like model.", "At a charge of +1, it has 6 O at 2.63 Å, 3 B at 3.08 Å and 2 P at 3.22 Å, where Ba had 6 O at 2.76 Å, 3 B at 3.18 Å and 2 P at 3.40 Å. At a charge of 0, with one unpaired electron, it has 6 O at 2.61 to 2.65 Å, 3 B at 3.06 to 3.09 Å and 2 P at 3.20 Å, where Ba had 6 O at 2.76 Å, 3 B at 3.18 Å and 2 P at 3.40 Å.", "At a charge of 0 a carrier has a wide orbital, which in so small a cell gains up to 0.12 eV too much by exchange with itself, so it may be bound that much less.", "Where La has a partly filled d or f shell, its levels are less sure, since its structures and spins come from semilocal functionals, and a hybrid too can misplace such a shell. At a charge of −1 the extra electrons spread widely from each of the search's usual starting structures that settled in PBEsol, whose conduction band lies too low. So four distorted starting structures were relaxed again at a k-point where that band lies 0.16 eV higher. None gave a settled structure with those electrons localised in the gap. A DX centre isn't ruled out."]}, "run_times": {"this_property": ["Our DFT code, r²SCAN single point (16 atoms, 32 k-points): 7 s on 4 vCPUs (AMD EPYC).", "Our DFT code, HSE06 single point with band energies (16 atoms, 32 k-points, bands at 1 k-point): 40 s on 16 vCPUs (AMD EPYC).", "Our DFT code, r²SCAN single point with band energies (16 atoms, 81 k-points, bands at 4 k-points): 11 s on 4 vCPUs (AMD EPYC).", "Our DFT code, r²SCAN DFPT Γ-point phonons, permittivity and Born charges with their ground state (16 atoms, 50 k-points, further k-points of its own for the field's response): 51 s on 16 vCPUs (AMD EPYC).", "pydefect, finite-size charge corrections, 12 runs: 2 to 4 s each on 4 vCPUs, summing to 31 s.", "Its runs, timed or not, include those on the perfect crystal, and the semilocal search for the defect's structures."]}}